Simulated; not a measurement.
{"material": "amorphous In₀.₈Nb₀.₂O₁.₇ on 4H-SiC", "family": "amorphous insulators on GaN and silicon carbide", "design": {"channel": "4H-SiC", "host": "In", "guest": "Nb", "share": 0.2, "nitrogen": 0}, "what": "one periodic stack of amorphous In₀.₈Nb₀.₂O₁.₇ and 4H-SiC(0001), with two interfaces", "formula": "In32Nb8C120H24O80Si120", "method": "Quenched from the melt with the learned potential PET-MAD, and partly relaxed in r²SCAN with the channel's inner planes held. The barriers use this stack's line-up, HSE06 edges for the channel, and dielectric-dependent PBE0 edges for the vibrating glass. The channel is two mirrored halves, whose backs are capped with hydrogen and face each other across a gap.", "check_against_measurements": {"summary": "Barriers for holes were compared with 18 photoemission values from three groups, mostly of simple oxides on GaN. A change of insulator within one group's values was 0.63 eV off, against 1.03 eV for predicting no change, but among the metal oxides alone it was hardly better than predicting no change. Barriers for electrons failed the same check (1.6 eV off, no better than no change), and oxynitrides, the interface's own dipole and the other properties are unchecked.", "properties": {"barrier for holes": {"bar": "missed, with an error in a change of 0.63 eV, where 0.5 was allowed and predicting no change gives 1.03", "least_change_taken_as_resolved": "0.65 eV"}}, "failed": {"barrier for electrons": "an error in a change of 1.63 eV, against a bar of 0.50 and 1.60 for predicting no change"}}, "known_limit": "Against 12 measured cases on GaN and SiC, ten of this method's conduction edges were within about 0.8 eV, as often high as low. MgO's was about 3 eV too low, and that of an oxide of Al and Ti 1.5 eV too high. So a change in the barrier for electrons between insulators was no better than predicting none.", "caveats": ["By our own rule, a cell is partly crystallised if its cations' strongest Bragg peak is over half a perfect crystal's. Glassy ones have 0.15 to 0.4 of it, and some lie between.", "The hybrid's gaps of these glasses can miss those of real films by about 2 eV either way. Silica's is 9.9 eV against a measured 8.9 (Afanas'ev and Stesmans, 2000), and MgO's barriers on GaN are 2.3 eV for holes and 0.1 for electrons, against a measured 1.2 and 2.8 (Supardan and colleagues, 2019)."], "quench_ps": 13.8, "partly_crystallised": false, "strongest_bragg_peak_of_the_cations": 0.225, "barriers_ev": {"electrons": -1.774, "holes": 2.137}, "r2scan_gap_at_one_k_point_ev": 1.328, "largest_force_left_ev_angstrom": 0.133, "structure_from_learned_potential": {"lattice_angstrom": [[9.228, 5.328, 0.0], [-9.228, 5.328, 0.0], [0.0, 0.0, 46.816]], "sites_fractional": [["Si", 0.9982, 0.5005, 0.5848], ["Si", 0.165, 0.8353, 0.5865], ["Si", 0.0002, 0.0034, 0.5858], ["Si", 0.1633, 0.3352, 0.5858], ["Si", 0.3341, 0.6718, 0.5859], ["Si", 0.3338, 0.1688, 0.5856], ["Si", 0.4967, 0.5008, 0.5857], ["Si", 0.6679, 0.836, 0.5863], ["Si", 0.4983, 0.0019, 0.5861], ["Si", 0.6666, 0.3372, 0.5849], ["Si", 0.832, 0.6673, 0.5841], ["Si", 0.8308, 0.1664, 0.5859], ["C", 0.1655, 0.6679, 0.5725], ["C", 0.3324, 0.0016, 0.5721], ["C", 0.1671, 0.17, 0.5726], ["C", 0.3311, 0.502, 0.5724], ["C", 0.5016, 0.8366, 0.5724], ["C", 0.4997, 0.3359, 0.5719], ["C", 0.6643, 0.6675, 0.5723], ["C", 0.8326, 0.0011, 0.5719], ["C", 0.665, 0.1689, 0.5725], ["C", 0.833, 0.5015, 0.5712], ["C", 0.9986, 0.8352, 0.572], ["C", 0.9978, 0.3338, 0.5719], ["Si", 0.1665, 0.6669, 0.532], ["Si", 0.3331, 0.0002, 0.532], ["Si", 0.1667, 0.1672, 0.532], ["Si", 0.3328, 0.5003, 0.532], ["Si", 0.5005, 0.8341, 0.532], ["Si", 0.4998, 0.3336, 0.5317], ["Si", 0.6661, 0.667, 0.5318], ["Si", 0.833, 0.9999, 0.5319], ["Si", 0.6661, 0.1668, 0.532], ["Si", 0.8333, 0.5002, 0.5312], ["Si", 0.9999, 0.8339, 0.5318], ["Si", 0.9997, 0.3332, 0.5317], ["C", 0.1667, 0.5, 0.5182], ["C", 0.3333, 0.8333, 0.5182], ["C", 0.1667, 1.0, 0.5182], ["C", 0.3333, 0.3333, 0.5182], ["C", 0.5, 0.6667, 0.5182], ["C", 0.5, 0.1667, 0.5182], ["C", 0.6667, 0.5, 0.5182], ["C", 0.8333, 0.8333, 0.5182], ["C", 0.6667, 1.0, 0.5182], ["C", 0.8333, 0.3333, 0.5182], ["C", 0.0, 0.6667, 0.5182], ["C", 0.0, 0.1667, 0.5182], ["Si", 0.1667, 0.5, 0.4778], ["Si", 0.3333, 0.8333, 0.4778], ["Si", 0.1667, 1.0, 0.4778], ["Si", 0.3333, 0.3333, 0.4778], ["Si", 0.5, 0.6667, 0.4778], ["Si", 0.5, 0.1667, 0.4778], ["Si", 0.6667, 0.5, 0.4778], ["Si", 0.8333, 0.8333, 0.4778], ["Si", 0.6667, 1.0, 0.4778], ["Si", 0.8333, 0.3333, 0.4778], ["Si", 0.0, 0.6667, 0.4778], ["Si", 0.0, 0.1667, 0.4778], ["C", 0.1667, 0.6667, 0.4643], ["C", 0.3333, 0.0, 0.4643], ["C", 0.1667, 0.1667, 0.4643], ["C", 0.3333, 0.5, 0.4643], ["C", 0.5, 0.8333, 0.4643], ["C", 0.5, 0.3333, 0.4643], ["C", 0.6667, 0.6667, 0.4643], ["C", 0.8333, 0.0, 0.4643], ["C", 0.6667, 0.1667, 0.4643], ["C", 0.8333, 0.5, 0.4643], ["C", 0.0, 0.8333, 0.4643], ["C", 0.0, 0.3333, 0.4643], ["Si", 0.1667, 0.6667, 0.424], ["Si", 0.3333, 0.0, 0.424], ["Si", 0.1667, 0.1667, 0.424], ["Si", 0.3333, 0.5, 0.424], ["Si", 0.5, 0.8333, 0.424], ["Si", 0.5, 0.3333, 0.424], ["Si", 0.6667, 0.6667, 0.424], ["Si", 0.8333, 0.0, 0.424], ["Si", 0.6667, 0.1667, 0.424], ["Si", 0.8333, 0.5, 0.424], ["Si", 0.0, 0.8333, 0.424], ["Si", 0.0, 0.3333, 0.424], ["C", 1.0, 0.5, 0.4107], ["C", 0.1667, 0.8333, 0.4107], ["C", 0.0, 0.0, 0.4107], ["C", 0.1667, 0.3333, 0.4107], ["C", 0.3333, 0.6667, 0.4107], ["C", 0.3333, 0.1667, 0.4107], ["C", 0.5, 0.5, 0.4107], ["C", 0.6667, 0.8333, 0.4107], ["C", 0.5, 1.0, 0.4107], ["C", 0.6667, 0.3333, 0.4107], ["C", 0.8333, 0.6667, 0.4107], ["C", 0.8333, 0.1667, 0.4107], ["Si", 1.0, 0.5, 0.3702], ["Si", 0.1667, 0.8333, 0.3702], ["Si", 0.0, 0.0, 0.3702], ["Si", 0.1667, 0.3333, 0.3702], ["Si", 0.3333, 0.6667, 0.3702], ["Si", 0.3333, 0.1667, 0.3702], ["Si", 0.5, 0.5, 0.3702], ["Si", 0.6667, 0.8333, 0.3702], ["Si", 0.5, 1.0, 0.3702], ["Si", 0.6667, 0.3333, 0.3702], ["Si", 0.8333, 0.6667, 0.3702], ["Si", 0.8333, 0.1667, 0.3702], ["C", 0.1667, 0.6667, 0.3568], ["C", 0.3333, 0.0, 0.3568], ["C", 0.1667, 0.1667, 0.3568], ["C", 0.3333, 0.5, 0.3568], ["C", 0.5, 0.8333, 0.3568], ["C", 0.5, 0.3333, 0.3568], ["C", 0.6667, 0.6667, 0.3568], ["C", 0.8333, 0.0, 0.3568], ["C", 0.6667, 0.1667, 0.3568], ["C", 0.8333, 0.5, 0.3568], ["C", 0.0, 0.8333, 0.3568], ["C", 0.0, 0.3333, 0.3568], ["H", 0.1667, 0.6667, 0.3339], ["H", 0.3333, 0.0, 0.3339], ["H", 0.1667, 0.1667, 0.3339], ["H", 0.3333, 0.5, 0.3339], ["H", 0.5, 0.8333, 0.3339], ["H", 0.5, 0.3333, 0.3339], ["H", 0.6667, 0.6667, 0.3339], ["H", 0.8333, 0.0, 0.3339], ["H", 0.6667, 0.1667, 0.3339], ["H", 0.8333, 0.5, 0.3339], ["H", 0.0, 0.8333, 0.3339], ["H", 0.0, 0.3333, 0.3339], ["Si", 0.0051, 0.5044, 0.0003], ["Si", 0.1681, 0.8341, 0.9985], ["Si", 0.0039, 0.0035, 0.9998], ["Si", 0.169, 0.3355, 0.9994], ["Si", 0.338, 0.6682, 0.9988], ["Si", 0.333, 0.1632, 0.0012], ["Si", 0.4994, 0.4995, 0.0025], ["Si", 0.672, 0.8349, 0.0007], ["Si", 0.5006, 0.997, 0.9991], ["Si", 0.662, 0.33, 0.0011], ["Si", 0.8288, 0.6629, 0.999], ["Si", 0.8339, 0.1686, 0.9985], ["C", 0.1714, 0.6695, 0.0129], ["C", 0.3343, 0.9977, 0.0135], ["C", 0.1684, 0.168, 0.0136], ["C", 0.3335, 0.502, 0.0137], ["C", 0.5033, 0.833, 0.0129], ["C", 0.4986, 0.3315, 0.0146], ["C", 0.6677, 0.667, 0.0143], ["C", 0.8367, 0.0032, 0.013], ["C", 0.6659, 0.1653, 0.0132], ["C", 0.8326, 0.4985, 0.0127], ["C", 0.9988, 0.8318, 0.0121], ["C", 0.0011, 0.3349, 0.0129], ["Si", 0.1679, 0.6673, 0.0534], ["Si", 0.3334, 0.9992, 0.0536], ["Si", 0.1667, 0.1668, 0.0537], ["Si", 0.3328, 0.5006, 0.0538], ["Si", 0.5003, 0.8332, 0.0535], ["Si", 0.4997, 0.3326, 0.0544], ["Si", 0.6673, 0.6672, 0.0541], ["Si", 0.8341, 0.001, 0.0535], ["Si", 0.6665, 0.1663, 0.0535], ["Si", 0.8333, 0.4998, 0.0535], ["Si", 0.9997, 0.8329, 0.053], ["Si", 0.0, 0.3334, 0.0533], ["C", 0.1667, 0.5, 0.0671], ["C", 0.3333, 0.8333, 0.0671], ["C", 0.1667, 1.0, 0.0671], ["C", 0.3333, 0.3333, 0.0671], ["C", 0.5, 0.6667, 0.0671], ["C", 0.5, 0.1667, 0.0671], ["C", 0.6667, 0.5, 0.0671], ["C", 0.8333, 0.8333, 0.0671], ["C", 0.6667, 1.0, 0.0671], ["C", 0.8333, 0.3333, 0.0671], ["C", 0.0, 0.6667, 0.0671], ["C", 0.0, 0.1667, 0.0671], ["Si", 0.1667, 0.5, 0.1076], ["Si", 0.3333, 0.8333, 0.1076], ["Si", 0.1667, 1.0, 0.1076], ["Si", 0.3333, 0.3333, 0.1076], ["Si", 0.5, 0.6667, 0.1076], ["Si", 0.5, 0.1667, 0.1076], ["Si", 0.6667, 0.5, 0.1076], ["Si", 0.8333, 0.8333, 0.1076], ["Si", 0.6667, 1.0, 0.1076], ["Si", 0.8333, 0.3333, 0.1076], ["Si", 0.0, 0.6667, 0.1076], ["Si", 0.0, 0.1667, 0.1076], ["C", 0.1667, 0.6667, 0.121], ["C", 0.3333, 0.0, 0.121], ["C", 0.1667, 0.1667, 0.121], ["C", 0.3333, 0.5, 0.121], ["C", 0.5, 0.8333, 0.121], ["C", 0.5, 0.3333, 0.121], ["C", 0.6667, 0.6667, 0.121], ["C", 0.8333, 0.0, 0.121], ["C", 0.6667, 0.1667, 0.121], ["C", 0.8333, 0.5, 0.121], ["C", 0.0, 0.8333, 0.121], ["C", 0.0, 0.3333, 0.121], ["Si", 0.1667, 0.6667, 0.1614], ["Si", 0.3333, 0.0, 0.1614], ["Si", 0.1667, 0.1667, 0.1614], ["Si", 0.3333, 0.5, 0.1614], ["Si", 0.5, 0.8333, 0.1614], ["Si", 0.5, 0.3333, 0.1614], ["Si", 0.6667, 0.6667, 0.1614], ["Si", 0.8333, 0.0, 0.1614], ["Si", 0.6667, 0.1667, 0.1614], ["Si", 0.8333, 0.5, 0.1614], ["Si", 0.0, 0.8333, 0.1614], ["Si", 0.0, 0.3333, 0.1614], ["C", 1.0, 0.5, 0.1747], ["C", 0.1667, 0.8333, 0.1747], ["C", 0.0, 0.0, 0.1747], ["C", 0.1667, 0.3333, 0.1747], ["C", 0.3333, 0.6667, 0.1747], ["C", 0.3333, 0.1667, 0.1747], ["C", 0.5, 0.5, 0.1747], ["C", 0.6667, 0.8333, 0.1747], ["C", 0.5, 1.0, 0.1747], ["C", 0.6667, 0.3333, 0.1747], ["C", 0.8333, 0.6667, 0.1747], ["C", 0.8333, 0.1667, 0.1747], ["Si", 1.0, 0.5, 0.2151], ["Si", 0.1667, 0.8333, 0.2151], ["Si", 0.0, 0.0, 0.2151], ["Si", 0.1667, 0.3333, 0.2151], ["Si", 0.3333, 0.6667, 0.2151], ["Si", 0.3333, 0.1667, 0.2151], ["Si", 0.5, 0.5, 0.2151], ["Si", 0.6667, 0.8333, 0.2151], ["Si", 0.5, 1.0, 0.2151], ["Si", 0.6667, 0.3333, 0.2151], ["Si", 0.8333, 0.6667, 0.2151], ["Si", 0.8333, 0.1667, 0.2151], ["C", 0.1667, 0.6667, 0.2286], ["C", 0.3333, 0.0, 0.2286], ["C", 0.1667, 0.1667, 0.2286], ["C", 0.3333, 0.5, 0.2286], ["C", 0.5, 0.8333, 0.2286], ["C", 0.5, 0.3333, 0.2286], ["C", 0.6667, 0.6667, 0.2286], ["C", 0.8333, 0.0, 0.2286], ["C", 0.6667, 0.1667, 0.2286], ["C", 0.8333, 0.5, 0.2286], ["C", 0.0, 0.8333, 0.2286], ["C", 0.0, 0.3333, 0.2286], ["H", 0.1667, 0.6667, 0.2515], ["H", 0.3333, 0.0, 0.2515], ["H", 0.1667, 0.1667, 0.2515], ["H", 0.3333, 0.5, 0.2515], ["H", 0.5, 0.8333, 0.2515], ["H", 0.5, 0.3333, 0.2515], ["H", 0.6667, 0.6667, 0.2515], ["H", 0.8333, 0.0, 0.2515], ["H", 0.6667, 0.1667, 0.2515], ["H", 0.8333, 0.5, 0.2515], ["H", 0.0, 0.8333, 0.2515], ["H", 0.0, 0.3333, 0.2515], ["O", 0.8284, 0.6587, 0.6193], ["O", 0.3066, 0.1634, 0.8431], ["O", 0.1058, 0.6267, 0.8985], ["O", 0.8366, 0.6844, 0.7449], ["O", 0.2435, 0.5908, 0.73], ["O", 0.3781, 0.0424, 0.7983], ["O", 0.1398, 0.0916, 0.7854], ["O", 0.8281, 0.1755, 0.9639], ["O", 0.7596, 0.907, 0.9059], ["Nb", 0.4499, 0.9681, 0.8824], ["In", 0.8687, 0.8424, 0.9397], ["O", 0.0036, 0.0104, 0.6204], ["Nb", 0.4488, 0.9071, 0.7529], ["O", 0.3205, 0.8878, 0.851], ["O", 0.8943, 0.0058, 0.7456], ["In", 0.8391, 0.3557, 0.9433], ["O", 0.332, 0.1535, 0.9663], ["In", 0.8543, 0.8425, 0.8711], ["In", 0.3173, 0.9968, 0.6469], ["O", 0.5, 0.9869, 0.9643], ["O", 0.164, 0.8381, 0.6206], ["O", 0.9632, 0.3397, 0.9128], ["In", 0.741, 0.2377, 0.7668], ["In", 0.8783, 0.5667, 0.8163], ["In", 0.4383, 0.6364, 0.7129], ["O", 0.1016, 0.3248, 0.7514], ["O", 0.9789, 0.491, 0.6202], ["O", 0.0029, 0.5964, 0.7164], ["O", 0.4409, 0.315, 0.9218], ["In", 0.5433, 0.7988, 0.9343], ["O", 0.8929, 0.1867, 0.795], ["In", 0.639, 0.1925, 0.6981], ["O", 0.5948, 0.6343, 0.9173], ["O", 0.509, 0.1003, 0.7377], ["In", 0.0228, 0.4025, 0.7161], ["O", 0.6315, 0.1065, 0.9083], ["O", 0.1767, 0.3402, 0.9651], ["O", 0.8348, 0.3564, 0.6713], ["In", 0.0375, 0.7112, 0.758], ["O", 0.131, 0.4768, 0.6745], ["O", 0.7516, 0.4582, 0.9169], ["O", 0.1489, 0.0012, 0.6722], ["In", 0.5295, 0.8654, 0.6499], ["O", 0.0029, 0.1754, 0.6858], ["O", 0.7073, 0.383, 0.7391], ["In", 0.8077, 0.2265, 0.8343], ["O", 0.2481, 0.8806, 0.7457], ["O", 0.4654, 0.3204, 0.7735], ["O", 0.5018, 0.496, 0.9681], ["In", 0.8616, 0.8413, 0.6438], ["O", 0.4831, 0.4928, 0.6208], ["In", 0.1488, 0.1848, 0.8639], ["O", 0.3486, 0.8565, 0.6742], ["O", 0.3481, 0.6773, 0.9631], ["In", 0.1585, 0.6891, 0.6844], ["O", 0.9223, 0.455, 0.8506], ["Nb", 0.0112, 0.1456, 0.7705], ["Nb", 0.4024, 0.5342, 0.8366], ["In", 0.8285, 0.6543, 0.7022], ["O", 0.351, 0.0361, 0.9024], ["O", 0.3586, 0.7577, 0.7826], ["O", 0.0723, 0.1336, 0.9055], ["O", 0.4034, 0.8025, 0.9058], ["In", 0.4853, 0.1375, 0.9381], ["O", 0.0131, 0.5202, 0.9652], ["In", 0.3208, 0.1077, 0.7579], ["O", 0.6073, 0.0566, 0.8501], ["O", 0.1547, 0.3426, 0.6212], ["O", 0.9534, 0.2123, 0.8617], ["O", 0.0117, 0.9838, 0.8447], ["In", 0.4684, 0.9039, 0.8177], ["O", 0.3456, 0.1745, 0.6205], ["In", 0.4976, 0.3451, 0.6485], ["O", 0.6755, 0.836, 0.6216], ["Nb", 0.1792, 0.1666, 0.6888], ["O", 0.469, 0.1776, 0.6747], ["O", 0.8056, 0.6502, 0.964], ["O", 0.6744, 0.0333, 0.6777], ["O", 0.3221, 0.3443, 0.6727], ["O", 0.6891, 0.5044, 0.6704], ["In", 0.1969, 0.5362, 0.7745], ["O", 0.3445, 0.682, 0.6207], ["In", 0.1752, 0.9595, 0.8225], ["O", 0.6028, 0.0093, 0.7803], ["In", 0.7895, 0.9956, 0.7079], ["O", 0.5504, 0.8531, 0.728], ["O", 0.8145, 0.8326, 0.6861], ["In", 0.1863, 0.69, 0.9386], ["O", 0.5475, 0.5529, 0.732], ["Nb", 0.6396, 0.4929, 0.7578], ["O", 0.6753, 0.3601, 0.6203], ["O", 0.2166, 0.1576, 0.7264], ["In", 0.3179, 0.5107, 0.6463], ["In", 0.2028, 0.2009, 0.9399], ["O", 0.9882, 0.5071, 0.778], ["O", 0.7051, 0.3091, 0.8077], ["In", 0.9713, 0.2859, 0.6492], ["In", 0.9017, 0.5917, 0.8866], ["O", 0.824, 0.6533, 0.8527], ["O", 0.8243, 0.1621, 0.6202], ["O", 0.2829, 0.4645, 0.8052], ["O", 0.4949, 0.7341, 0.8378], ["O", 0.0146, 0.0139, 0.9646], ["Nb", 0.5993, 0.4851, 0.935], ["O", 0.7108, 0.5669, 0.7931], ["O", 0.5196, 0.4574, 0.8371], ["O", 0.2611, 0.4301, 0.8668], ["O", 0.9693, 0.68, 0.6656], ["O", 0.1687, 0.8351, 0.9638], ["In", 0.4863, 0.266, 0.8162], ["In", 0.0793, 0.4434, 0.8766], ["O", 0.6481, 0.3266, 0.9653], ["O", 0.6895, 0.8388, 0.9656], ["O", 0.4934, 0.999, 0.6211], ["O", 0.4804, 0.67, 0.6712], ["Nb", 0.8388, 0.5016, 0.6465], ["In", 0.8514, 0.1267, 0.9033], ["O", 0.8179, 0.2139, 0.7259], ["O", 0.0503, 0.7663, 0.8018], ["O", 0.9466, 0.7898, 0.9054]]}, "structure_after_r2scan": {"lattice_angstrom": [[9.228, 5.328, 0.0], [-9.228, 5.328, 0.0], [0.0, 0.0, 46.816]], "sites_fractional": [["Si", 0.999, 0.4987, 0.5843], ["Si", 0.1644, 0.8334, 0.5862], ["Si", 0.0006, 0.0029, 0.5855], ["Si", 0.1642, 0.3337, 0.5852], ["Si", 0.3345, 0.6699, 0.5856], ["Si", 0.3339, 0.1667, 0.5854], ["Si", 0.4972, 0.4989, 0.5856], ["Si", 0.6678, 0.8343, 0.5853], ["Si", 0.4977, 0.0005, 0.5858], ["Si", 0.6682, 0.3358, 0.5852], ["Si", 0.834, 0.6658, 0.5845], ["Si", 0.8302, 0.1643, 0.5853], ["C", 0.166, 0.6666, 0.5725], ["C", 0.3317, 0.9996, 0.572], ["C", 0.1678, 0.1688, 0.5724], ["C", 0.3318, 0.5009, 0.5723], ["C", 0.5012, 0.8352, 0.5723], ["C", 0.5006, 0.3343, 0.5722], ["C", 0.6657, 0.6656, 0.5726], ["C", 0.8328, 0.9998, 0.5716], ["C", 0.6647, 0.1674, 0.5724], ["C", 0.8338, 0.5003, 0.5714], ["C", 0.9987, 0.8341, 0.572], ["C", 0.998, 0.332, 0.5718], ["Si", 0.1666, 0.6667, 0.5319], ["Si", 0.3329, 0.9998, 0.5318], ["Si", 0.1668, 0.1669, 0.5318], ["Si", 0.3329, 0.5001, 0.5318], ["Si", 0.5004, 0.8339, 0.5318], ["Si", 0.5001, 0.3333, 0.5317], ["Si", 0.6665, 0.6665, 0.5318], ["Si", 0.8331, 0.9997, 0.5316], ["Si", 0.6659, 0.1666, 0.5319], ["Si", 0.8334, 0.5, 0.5313], ["Si", 0.9997, 0.8336, 0.5318], ["Si", 0.9997, 0.3329, 0.5315], ["C", 0.1667, 0.5, 0.5182], ["C", 0.3333, 0.8333, 0.5182], ["C", 0.1667, 1.0, 0.5182], ["C", 0.3333, 0.3333, 0.5182], ["C", 0.5, 0.6667, 0.5182], ["C", 0.5, 0.1667, 0.5182], ["C", 0.6667, 0.5, 0.5182], ["C", 0.8333, 0.8333, 0.5182], ["C", 0.6667, 1.0, 0.5182], ["C", 0.8333, 0.3333, 0.5182], ["C", 0.0, 0.6667, 0.5182], ["C", 0.0, 0.1667, 0.5182], ["Si", 0.1667, 0.5, 0.4778], ["Si", 0.3333, 0.8333, 0.4778], ["Si", 0.1667, 1.0, 0.4778], ["Si", 0.3333, 0.3333, 0.4778], ["Si", 0.5, 0.6667, 0.4778], ["Si", 0.5, 0.1667, 0.4778], ["Si", 0.6667, 0.5, 0.4778], ["Si", 0.8333, 0.8333, 0.4778], ["Si", 0.6667, 1.0, 0.4778], ["Si", 0.8333, 0.3333, 0.4778], ["Si", 0.0, 0.6667, 0.4778], ["Si", 0.0, 0.1667, 0.4778], ["C", 0.1667, 0.6667, 0.4643], ["C", 0.3333, 0.0, 0.4643], ["C", 0.1667, 0.1667, 0.4643], ["C", 0.3333, 0.5, 0.4643], ["C", 0.5, 0.8333, 0.4643], ["C", 0.5, 0.3333, 0.4643], ["C", 0.6667, 0.6667, 0.4643], ["C", 0.8333, 0.0, 0.4643], ["C", 0.6667, 0.1667, 0.4643], ["C", 0.8333, 0.5, 0.4643], ["C", 0.0, 0.8333, 0.4643], ["C", 0.0, 0.3333, 0.4643], ["Si", 0.1667, 0.6667, 0.424], ["Si", 0.3333, 0.0, 0.424], ["Si", 0.1667, 0.1667, 0.424], ["Si", 0.3333, 0.5, 0.424], ["Si", 0.5, 0.8333, 0.424], ["Si", 0.5, 0.3333, 0.424], ["Si", 0.6667, 0.6667, 0.424], ["Si", 0.8333, 0.0, 0.424], ["Si", 0.6667, 0.1667, 0.424], ["Si", 0.8333, 0.5, 0.424], ["Si", 0.0, 0.8333, 0.424], ["Si", 0.0, 0.3333, 0.424], ["C", 1.0, 0.5, 0.4107], ["C", 0.1667, 0.8333, 0.4107], ["C", 0.0, 0.0, 0.4107], ["C", 0.1667, 0.3333, 0.4107], ["C", 0.3333, 0.6667, 0.4107], ["C", 0.3333, 0.1667, 0.4107], ["C", 0.5, 0.5, 0.4107], ["C", 0.6667, 0.8333, 0.4107], ["C", 0.5, 1.0, 0.4107], ["C", 0.6667, 0.3333, 0.4107], ["C", 0.8333, 0.6667, 0.4107], ["C", 0.8333, 0.1667, 0.4107], ["Si", 1.0, 0.5, 0.3702], ["Si", 0.1667, 0.8333, 0.3702], ["Si", 0.0, 0.0, 0.3702], ["Si", 0.1667, 0.3333, 0.3702], ["Si", 0.3333, 0.6667, 0.3702], ["Si", 0.3333, 0.1667, 0.3702], ["Si", 0.5, 0.5, 0.3702], ["Si", 0.6667, 0.8333, 0.3702], ["Si", 0.5, 1.0, 0.3702], ["Si", 0.6667, 0.3333, 0.3702], ["Si", 0.8333, 0.6667, 0.3702], ["Si", 0.8333, 0.1667, 0.3702], ["C", 0.1667, 0.6667, 0.3568], ["C", 0.3333, 0.0, 0.3568], ["C", 0.1667, 0.1667, 0.3568], ["C", 0.3333, 0.5, 0.3568], ["C", 0.5, 0.8333, 0.3568], ["C", 0.5, 0.3333, 0.3568], ["C", 0.6667, 0.6667, 0.3568], ["C", 0.8333, 0.0, 0.3568], ["C", 0.6667, 0.1667, 0.3568], ["C", 0.8333, 0.5, 0.3568], ["C", 0.0, 0.8333, 0.3568], ["C", 0.0, 0.3333, 0.3568], ["H", 0.1667, 0.6667, 0.3339], ["H", 0.3333, 0.0, 0.3339], ["H", 0.1667, 0.1667, 0.3339], ["H", 0.3333, 0.5, 0.3339], ["H", 0.5, 0.8333, 0.3339], ["H", 0.5, 0.3333, 0.3339], ["H", 0.6667, 0.6667, 0.3339], ["H", 0.8333, 0.0, 0.3339], ["H", 0.6667, 0.1667, 0.3339], ["H", 0.8333, 0.5, 0.3339], ["H", 0.0, 0.8333, 0.3339], ["H", 0.0, 0.3333, 0.3339], ["Si", 0.0047, 0.5039, 0.0004], ["Si", 0.1671, 0.8337, 0.9986], ["Si", 0.0028, 0.0025, 0.0], ["Si", 0.1681, 0.3351, 0.9994], ["Si", 0.3372, 0.6669, 0.9991], ["Si", 0.3322, 0.1626, 0.0015], ["Si", 0.4986, 0.4984, 0.0025], ["Si", 0.6712, 0.834, 0.0007], ["Si", 0.4998, 0.9962, 0.9993], ["Si", 0.661, 0.3291, 0.0012], ["Si", 0.8277, 0.6612, 0.9992], ["Si", 0.8329, 0.1673, 0.9986], ["C", 0.1708, 0.669, 0.0129], ["C", 0.3337, 0.9971, 0.0135], ["C", 0.1676, 0.1674, 0.0136], ["C", 0.333, 0.5008, 0.0137], ["C", 0.5028, 0.8322, 0.0128], ["C", 0.4979, 0.331, 0.0145], ["C", 0.6667, 0.666, 0.0142], ["C", 0.8358, 0.0023, 0.013], ["C", 0.6652, 0.1645, 0.0131], ["C", 0.8322, 0.4974, 0.0127], ["C", 0.9978, 0.8309, 0.012], ["C", 0.0003, 0.3342, 0.0128], ["Si", 0.1679, 0.6673, 0.0534], ["Si", 0.3333, 0.999, 0.0537], ["Si", 0.1666, 0.1668, 0.0538], ["Si", 0.3328, 0.5004, 0.0538], ["Si", 0.5003, 0.833, 0.0535], ["Si", 0.4995, 0.3325, 0.0544], ["Si", 0.667, 0.6669, 0.0541], ["Si", 0.8339, 0.0008, 0.0535], ["Si", 0.6663, 0.1661, 0.0535], ["Si", 0.8331, 0.4995, 0.0535], ["Si", 0.9994, 0.8327, 0.0531], ["Si", 0.9999, 0.3333, 0.0533], ["C", 0.1667, 0.5, 0.0671], ["C", 0.3333, 0.8333, 0.0671], ["C", 0.1667, 1.0, 0.0671], ["C", 0.3333, 0.3333, 0.0671], ["C", 0.5, 0.6667, 0.0671], ["C", 0.5, 0.1667, 0.0671], ["C", 0.6667, 0.5, 0.0671], ["C", 0.8333, 0.8333, 0.0671], ["C", 0.6667, 1.0, 0.0671], ["C", 0.8333, 0.3333, 0.0671], ["C", 0.0, 0.6667, 0.0671], ["C", 0.0, 0.1667, 0.0671], ["Si", 0.1667, 0.5, 0.1076], ["Si", 0.3333, 0.8333, 0.1076], ["Si", 0.1667, 1.0, 0.1076], ["Si", 0.3333, 0.3333, 0.1076], ["Si", 0.5, 0.6667, 0.1076], ["Si", 0.5, 0.1667, 0.1076], ["Si", 0.6667, 0.5, 0.1076], ["Si", 0.8333, 0.8333, 0.1076], ["Si", 0.6667, 1.0, 0.1076], ["Si", 0.8333, 0.3333, 0.1076], ["Si", 0.0, 0.6667, 0.1076], ["Si", 0.0, 0.1667, 0.1076], ["C", 0.1667, 0.6667, 0.121], ["C", 0.3333, 0.0, 0.121], ["C", 0.1667, 0.1667, 0.121], ["C", 0.3333, 0.5, 0.121], ["C", 0.5, 0.8333, 0.121], ["C", 0.5, 0.3333, 0.121], ["C", 0.6667, 0.6667, 0.121], ["C", 0.8333, 0.0, 0.121], ["C", 0.6667, 0.1667, 0.121], ["C", 0.8333, 0.5, 0.121], ["C", 0.0, 0.8333, 0.121], ["C", 0.0, 0.3333, 0.121], ["Si", 0.1667, 0.6667, 0.1614], ["Si", 0.3333, 0.0, 0.1614], ["Si", 0.1667, 0.1667, 0.1614], ["Si", 0.3333, 0.5, 0.1614], ["Si", 0.5, 0.8333, 0.1614], ["Si", 0.5, 0.3333, 0.1614], ["Si", 0.6667, 0.6667, 0.1614], ["Si", 0.8333, 0.0, 0.1614], ["Si", 0.6667, 0.1667, 0.1614], ["Si", 0.8333, 0.5, 0.1614], ["Si", 0.0, 0.8333, 0.1614], ["Si", 0.0, 0.3333, 0.1614], ["C", 1.0, 0.5, 0.1747], ["C", 0.1667, 0.8333, 0.1747], ["C", 0.0, 0.0, 0.1747], ["C", 0.1667, 0.3333, 0.1747], ["C", 0.3333, 0.6667, 0.1747], ["C", 0.3333, 0.1667, 0.1747], ["C", 0.5, 0.5, 0.1747], ["C", 0.6667, 0.8333, 0.1747], ["C", 0.5, 1.0, 0.1747], ["C", 0.6667, 0.3333, 0.1747], ["C", 0.8333, 0.6667, 0.1747], ["C", 0.8333, 0.1667, 0.1747], ["Si", 1.0, 0.5, 0.2151], ["Si", 0.1667, 0.8333, 0.2151], ["Si", 0.0, 0.0, 0.2151], ["Si", 0.1667, 0.3333, 0.2151], ["Si", 0.3333, 0.6667, 0.2151], ["Si", 0.3333, 0.1667, 0.2151], ["Si", 0.5, 0.5, 0.2151], ["Si", 0.6667, 0.8333, 0.2151], ["Si", 0.5, 1.0, 0.2151], ["Si", 0.6667, 0.3333, 0.2151], ["Si", 0.8333, 0.6667, 0.2151], ["Si", 0.8333, 0.1667, 0.2151], ["C", 0.1667, 0.6667, 0.2286], ["C", 0.3333, 0.0, 0.2286], ["C", 0.1667, 0.1667, 0.2286], ["C", 0.3333, 0.5, 0.2286], ["C", 0.5, 0.8333, 0.2286], ["C", 0.5, 0.3333, 0.2286], ["C", 0.6667, 0.6667, 0.2286], ["C", 0.8333, 0.0, 0.2286], ["C", 0.6667, 0.1667, 0.2286], ["C", 0.8333, 0.5, 0.2286], ["C", 0.0, 0.8333, 0.2286], ["C", 0.0, 0.3333, 0.2286], ["H", 0.1667, 0.6667, 0.2515], ["H", 0.3333, 0.0, 0.2515], ["H", 0.1667, 0.1667, 0.2515], ["H", 0.3333, 0.5, 0.2515], ["H", 0.5, 0.8333, 0.2515], ["H", 0.5, 0.3333, 0.2515], ["H", 0.6667, 0.6667, 0.2515], ["H", 0.8333, 0.0, 0.2515], ["H", 0.6667, 0.1667, 0.2515], ["H", 0.8333, 0.5, 0.2515], ["H", 0.0, 0.8333, 0.2515], ["H", 0.0, 0.3333, 0.2515], ["O", 0.8377, 0.6586, 0.6204], ["O", 0.3117, 0.1742, 0.8431], ["O", 0.1059, 0.6213, 0.899], ["O", 0.8508, 0.6781, 0.7435], ["O", 0.3156, 0.6542, 0.7335], ["O", 0.3814, 0.0475, 0.7987], ["O", 0.152, 0.106, 0.785], ["O", 0.8268, 0.1725, 0.9638], ["O", 0.7596, 0.902, 0.9056], ["Nb", 0.449, 0.9643, 0.883], ["In", 0.8681, 0.8387, 0.9406], ["O", 0.0035, 0.012, 0.6203], ["Nb", 0.4377, 0.872, 0.7503], ["O", 0.3181, 0.8899, 0.8509], ["O", 0.9198, 0.0112, 0.7435], ["In", 0.8383, 0.3537, 0.9444], ["O", 0.3293, 0.1511, 0.9665], ["In", 0.8602, 0.8422, 0.8722], ["In", 0.3101, 0.9884, 0.6466], ["O", 0.4974, 0.9845, 0.9643], ["O", 0.1587, 0.832, 0.6205], ["O", 0.9538, 0.3331, 0.9124], ["In", 0.7178, 0.1955, 0.7667], ["In", 0.9023, 0.5803, 0.8177], ["In", 0.4775, 0.6407, 0.7123], ["O", 0.1037, 0.3354, 0.7473], ["O", 0.9812, 0.4881, 0.6201], ["O", 0.0347, 0.5754, 0.7225], ["O", 0.441, 0.3115, 0.9216], ["In", 0.5362, 0.7826, 0.9348], ["O", 0.8945, 0.1792, 0.7925], ["In", 0.625, 0.1588, 0.6957], ["O", 0.5924, 0.6283, 0.9168], ["O", 0.5108, 0.08, 0.7374], ["In", 0.9896, 0.3686, 0.7115], ["O", 0.6268, 0.1034, 0.9076], ["O", 0.1746, 0.341, 0.965], ["O", 0.841, 0.3468, 0.6723], ["In", 0.0455, 0.7105, 0.7592], ["O", 0.1379, 0.4734, 0.6749], ["O", 0.7503, 0.4541, 0.917], ["O", 0.15, 0.0024, 0.6731], ["In", 0.5234, 0.8571, 0.648], ["O", 0.0062, 0.1765, 0.6861], ["O", 0.7324, 0.3748, 0.7431], ["In", 0.8078, 0.2195, 0.8338], ["O", 0.2488, 0.875, 0.7434], ["O", 0.4767, 0.3205, 0.7719], ["O", 0.5004, 0.494, 0.9678], ["In", 0.8545, 0.8411, 0.6421], ["O", 0.4837, 0.4896, 0.6207], ["In", 0.1502, 0.1841, 0.8651], ["O", 0.3512, 0.8557, 0.6746], ["O", 0.3458, 0.673, 0.9632], ["In", 0.1764, 0.683, 0.69], ["O", 0.9207, 0.4498, 0.8508], ["Nb", 0.0256, 0.1547, 0.7683], ["Nb", 0.3946, 0.5255, 0.8346], ["In", 0.8081, 0.646, 0.7016], ["O", 0.3478, 0.0318, 0.9022], ["O", 0.3433, 0.754, 0.7837], ["O", 0.0709, 0.1337, 0.906], ["O", 0.4027, 0.798, 0.906], ["In", 0.4801, 0.1327, 0.9386], ["O", 0.0132, 0.5199, 0.9651], ["In", 0.3296, 0.1006, 0.7575], ["O", 0.6069, 0.0464, 0.8505], ["O", 0.157, 0.34, 0.6207], ["O", 0.95, 0.2058, 0.8617], ["O", 0.0175, 0.9836, 0.846], ["In", 0.4629, 0.9011, 0.8177], ["O", 0.3441, 0.1692, 0.6204], ["In", 0.5011, 0.3381, 0.6469], ["O", 0.673, 0.832, 0.6208], ["Nb", 0.1842, 0.1679, 0.6898], ["O", 0.4657, 0.1698, 0.6744], ["O", 0.8039, 0.6458, 0.964], ["O", 0.6785, 0.0194, 0.6749], ["O", 0.3266, 0.3384, 0.6722], ["O", 0.6907, 0.497, 0.6689], ["In", 0.1964, 0.5333, 0.7717], ["O", 0.3452, 0.6783, 0.6206], ["In", 0.1837, 0.9683, 0.8236], ["O", 0.5891, 0.9756, 0.7796], ["In", 0.7929, 0.9886, 0.7074], ["O", 0.5824, 0.8557, 0.7279], ["O", 0.8126, 0.8277, 0.6848], ["In", 0.186, 0.6899, 0.9391], ["O", 0.5852, 0.543, 0.7259], ["Nb", 0.6586, 0.4826, 0.7583], ["O", 0.6808, 0.3583, 0.6207], ["O", 0.2299, 0.1642, 0.7272], ["In", 0.3191, 0.5055, 0.646], ["In", 0.1975, 0.1969, 0.9411], ["O", 0.0054, 0.5225, 0.7837], ["O", 0.6952, 0.2827, 0.8068], ["In", 0.9748, 0.278, 0.6476], ["In", 0.9022, 0.5878, 0.8876], ["O", 0.8312, 0.6547, 0.8533], ["O", 0.8215, 0.1585, 0.6197], ["O", 0.2812, 0.4564, 0.8024], ["O", 0.48, 0.7227, 0.8363], ["O", 0.0131, 0.0131, 0.9646], ["Nb", 0.5977, 0.4804, 0.9352], ["O", 0.7304, 0.5606, 0.7929], ["O", 0.5248, 0.4641, 0.8344], ["O", 0.2559, 0.4246, 0.8654], ["O", 0.9741, 0.6606, 0.6711], ["O", 0.166, 0.8346, 0.9637], ["In", 0.4922, 0.269, 0.816], ["In", 0.0758, 0.4367, 0.8772], ["O", 0.6455, 0.3244, 0.9652], ["O", 0.689, 0.8378, 0.9653], ["O", 0.4892, 0.9959, 0.6209], ["O", 0.482, 0.6662, 0.6703], ["Nb", 0.8514, 0.5017, 0.6474], ["In", 0.8436, 0.1202, 0.9039], ["O", 0.7996, 0.1838, 0.7248], ["O", 0.0527, 0.7847, 0.8013], ["O", 0.9485, 0.7862, 0.9063]]}, "definitions": "The barrier for holes is the channel's valence edge less the insulator's, and that for electrons is the insulator's conduction edge less the channel's. By our own rule, the glass's valence edge passes over one filled level for every 20 anions, which in oxides usually puts it 0.2 to 0.7 eV under the highest, and with nitrogen can put it further. Its conduction edge passes over up to as many empty levels that are spread over fewer than ten atoms.", "run_times": ["r²SCAN and HSE06 on the channel's crystal (8 atoms): 8 s on 16 vCPUs (Intel Xeon).", "melt, quench and vibrations of the glass with PET-MAD, 6 runs (108 atoms): 2,076 to 2,560 s each on 4 vCPUs (AMD EPYC).", "r²SCAN relaxation of the glass in the DFT code, 6 runs (108 atoms): 312 to 765 s each on 16 vCPUs (AMD EPYC, Intel Xeon).", "levels of the glass in the DFT code, once with HSE06 and twice with dielectric-dependent PBE0, 6 runs (108 atoms): 258 to 495 s each on 16 vCPUs (AMD EPYC).", "melt and quench of the insulator on the channel with PET-MAD, 10 runs (288 atoms): 1,340 to 3,153 s each on 16 vCPUs (AMD EPYC).", "r²SCAN relaxation of the stack in the DFT code, 10 runs (384 atoms): 210 to 680 s each on 16 vCPUs (AMD EPYC, Intel Xeon)."]}